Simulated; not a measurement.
{"formula": "Sr2SnSbAs", "space_group": "P2_1/m", "property": "effective masses", "method": {"name": "r²SCAN+rVV10 without spin–orbit coupling or phonons, as the bare bands' conductivity masses, averaged over each edge's carriers at 300 K", "program": "The DFT code and BoltzTraP2 26.3.1", "known_error": "In our tests against HSE06 with spin–orbit coupling, r²SCAN's mean masses were 8% off for the electrons of 12 semiconductors and 13% off for the holes of nine, which were mostly too light."}, "notes": ["A carrier's mass is the harmonic mean over directions.", "The distance to the next band is the least at one k-point, among the states within 0.1 eV of the edge.", "Spin–orbit coupling on its heavy atoms can change the masses markedly.", "Coordinates of k are in the reciprocal axes of the conventional cell.", "The remaining notes are on the crystal's structure and ground state.", "Without spin–orbit coupling, a narrow gap in r²SCAN+rVV10 of a compound of Sb, Te, Hg or Tl can be too wide as well as too narrow."], "caution": "Some of these results are doubtful; see the notes after them.", "structure": {"cell": {"a": 7.05, "b": 4.49, "c": 11.239, "beta": 107.03}, "sites": [["Sr", "2e", 0.1617, 0.25, 0.379], ["Sr", "2e", 0.7778, 0.25, 0.019], ["Sn", "2e", 0.3398, 0.25, 0.7783], ["Sb", "2e", 0.6613, 0.25, 0.3838], ["As", "2e", 0.9781, 0.25, 0.8165]], "relaxed_in": "r²SCAN+rVV10", "starting_structure": "a calculated one from the Alexandria database"}, "values": {"electron_mass_mₑ": 0.21, "electron_masses_by_direction_mₑ": {"along b": 0.1, "at 2° from c": 0.31, "at 2° from the normal to the bc plane": 0.84}, "electron_density_of_states_mass_mₑ": 0.29, "effective_density_of_conduction_states_at_300_K_per_cm3": 3.9e+18, "conduction_bottom_at": "zone-boundary point k = (0.5, 0, 0)", "distance_to_the_next_conduction_band_eV": 0.63, "hole_mass_mₑ": 1.8, "hole_masses_by_direction_mₑ": {"along b": 1.1, "at 14° from a": 2.6, "at 14° from the normal to the ab plane": 3.1}, "hole_density_of_states_mass_mₑ": 3.1, "effective_density_of_valence_states_at_300_K_per_cm3": 1.4e+20, "valence_top_at": "near k = (0.04, 0, −0.4)", "distance_to_the_next_valence_band_eV": 0.35}, "ground_state": {"method": "r²SCAN+rVV10", "program": "dft", "energy_above_hull_meV_per_atom": 70, "magnetic_order": "none"}, "notes_on_the_results": {"notes": ["HSE06 puts the valence top at Γ, so the holes' masses may differ from these.", "With spin–orbit coupling the valence top is at Γ, so the holes' masses may differ from these."]}, "run_times": {"this_property": ["r²SCAN+rVV10 single point with band energies, 6 runs (10 atoms, 72 k-points): from 11 s (bands at 48 k-points) to 26 s (bands at 320 k-points) on 16 vCPUs (AMD EPYC), summing to 1.9 min.", "r²SCAN+rVV10 single point with band energies (10 atoms, 72 k-points, bands at 1 k-point): 13 s on 4 vCPUs (AMD EPYC).", "BoltzTraP2, band interpolation and Boltzmann transport (10 atoms, 4 bands, 738 irreducible k-points): 27 s on 4 vCPUs (AMD EPYC).", "Together these used 32 vCPU-minutes."]}}